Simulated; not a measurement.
{"formula": "Co2B", "space_group": "I4/mcm", "property": "relaxed structure and ground state", "method": {"name": "PBEsol", "program": "VASP 6.6.1", "in_general": "The crystal is relaxed with density functional theory in VASP, a plane-wave PAW code, using PBEsol, a GGA functional, with spin. DFT starts from a learned potential's guess (PET-MAD or PET-OMat) where that lies near the starting structure, and from the starting structure too where the guess goes far. A few collinear magnetic orders are tried wherever a moment survives, and the relaxation keeps the starting symmetry unless such an order lowers it. All this is at 0 K, for perfectly ordered crystals, without zero-point energy, spin–orbit coupling, a Hubbard U or long-range dispersion forces. VASP gives the energies, forces and stresses, and our own optimiser moves the atoms and the cell, with the stress corrected for the finite cutoff."}, "values": {"volume_Å3_per_atom": 8.39, "density_g_per_cm3": 8.49, "formation_energy_eV_per_atom": -0.305, "band_gap_eV": 0.0, "magnetic_order": "ferromagnetic", "net_spin_moment_μB_per_formula_unit": 1.82, "largest_atomic_spin_moment_μB": 0.94}, "structure": {"cell": {"a": 4.903, "c": 4.187}, "sites": [["Co", "8h", 0.1668, 0.6668, 0], ["B", "4a", 0, 0, 0.25]], "relaxed_in": "PBEsol", "starting_structure": "a measured one from the Crystallography Open Database", "before_relaxation": {"space_group": "I4/mcm", "cell": {"a": 5.016, "c": 4.22}, "sites": [["Co", "8h", 0.1663, 0.6663, 0], ["B", "4a", 0, 0, 0.25]]}}, "measured": ["Measured at an unlisted temperature: a = 5.016 Å and c = 4.220 Å (Anisotropy in single-crystal refractory compounds, Proceedings of an international symposium 1, 3, 1968; COD 1511063). The relaxed volume is 5.2% smaller. In the measured cell, the relaxed fractional coordinates put every atom within 0.01 Å of its measured place."], "notes_on_the_results": {"notes": ["Relaxed Co₂B: space group I4/mcm, 6 atoms in the primitive cell, 8.39 Å³ per atom, 8.49 g/cm³", "Neighbours: Co has 4 B at 2.11 Å and 11 Co at 2.31 to 2.66 Å. B has 2 B at 2.09 Å and 8 Co at 2.11 Å.", "Formation energy: −0.305 eV per atom, from ferromagnetic hcp Co (space group P6_3/mmc) and α-rhombohedral B (space group R-3m).", "Magnetism: ferromagnetic, with a net moment of 1.82 μB per formula unit (μ₀M = 0.845 T). The moments within atomic spheres, whose radii are about 0.4 of each atom's shortest bond and so grow with it, are Co 0.94, B −0.05 μB.", "This is the lowest state found from ten collinear starts. On the structure relaxed from parallel spins, rougher runs with fewer k-points give the states these energies in meV per Co, by the share of Co–Co pairs that are opposed: parallel, 0; none at 2.31 Å, half at 2.39 Å and half at 2.58 Å (0.5 to 1.0 μB on Co), +35; none at 2.31 Å, half at 2.39 Å and none at 2.58 Å (0.7 μB on Co), +38; none at 2.31 Å, none at 2.39 Å and all at 2.58 Å (0.6 μB on Co), +47; all at 2.31 Å, none at 2.39 Å and half at 2.58 Å (0.5 μB on Co), +57. With each relaxed and with the full k-points, the best other state lies 29 meV per Co higher. The list leaves out further states, from +56 up.", "Band gap (PBEsol): none, so it is a metal. The density of states at the Fermi level, averaged over about 0.1 eV, is 1.02 per eV per atom. Its spin polarisation is 47%, in favour of the minority spin."]}, "run_times": {"this_calculation": ["VASP, PBEsol single point, 12 runs: from 12 s (6 atoms, 8×8×8 k-mesh, light settings) to 3.8 min (12 atoms, 500 k-points, spin-polarised) on 16 vCPUs, summing to 15 min.", "VASP, PBEsol single point (24 atoms, 128 k-points, spin-polarised, light settings): 3.5 min on 32 vCPUs (AMD EPYC).", "The learned potential PET-OMat, finite-difference Hessian to precondition DFT's relaxation, 4 runs: from 9 s (12 atoms) to 10 s (6 atoms) on 4 vCPUs (AMD EPYC), summing to 38 s.", "VASP, PBEsol relaxation, 4 runs (spin-polarised): from 70 s (6 atoms, 360 k-points, 3 steps) to 7.7 min (12 atoms, 180 k-points, 4 steps) on 16 vCPUs, summing to 16 min.", "VASP, PBEsol single point with band energies (6 atoms, 864 k-points, bands at 216 k-points, spin-polarised): 1.9 min on 16 vCPUs (AMD EPYC).", "Together these used 11 vCPU-hours."]}}